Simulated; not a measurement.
{"formula": "BaDyCuTe3", "space_group": "Cmcm", "property": "refractive index and optical absorption", "method": {"name": "r²SCAN+rVV10 by independent particles, moved to HSE06's gap, without excitons, local fields, phonons or spin–orbit coupling", "program": "our DFT code"}, "notes": ["If p, d or f levels of Te form a band edge, spin–orbit coupling mixes them, which can brighten a weak or forbidden transition, though not one that parity forbids, and can shrink the spread between polarisations. The 4f electrons of Dy are held in the core, so every transition from or to them is missing, and the real crystal can absorb light below these onsets.", "The onsets share the error of HSE06's gap. In our tests on 80 compounds of Cu or Ag, HSE06 missed the measured gap by 0.35 eV on average, and was usually too narrow.", "Coordinates of k are in the reciprocal axes of the conventional cell.", "The remaining notes are on the crystal's structure and ground state.", "Dy is calculated as trivalent, with its 4f electrons held in the core, so their moment and levels are left out. Its PAW file is pslibrary's, regenerated with an added f projector that was set by agreement with VASP.", "r²SCAN+rVV10 puts Cu's and Ag's filled d levels too high, so such a compound's gap is typically 0.6 to 1.1 eV too narrow, and can close.", "With spin–orbit coupling a gap in r²SCAN+rVV10 is usually too narrow, so it needn't be nearer the real one than the gap without.", "The ground state's values with spin–orbit coupling are our DFT code's without it, plus the changes that VASP finds in r²SCAN, since our DFT code can't add it with our PAW files that hold 4f electrons in the core."], "caution": "Some of these results are doubtful; see the notes after them.", "structure": {"cell": {"a": 4.401, "b": 14.794, "c": 11.325}, "sites": [["Ba", "4c", 0, 0.2507, 0.25], ["Dy", "4a", 0, 0, 0], ["Cu", "4c", 0, 0.5331, 0.25], ["Te", "4c", 0, 0.9305, 0.25], ["Te", "8f", 0, 0.3628, 0.5609]], "relaxed_in": "r²SCAN+rVV10", "starting_structure": "a calculated one from the Materials Project"}, "values": {"refractive_index_at_long_wavelengths": 2.84, "electronic_permittivity": 8.08, "refractive_index_at_589_nm": 3.25, "refractive_index_at_589_nm_by_polarisation": {"along a": 3.28, "along b": 3.19, "along c": 3.29}, "birefringence_at_long_wavelengths": 0.095, "birefringence_at_589_nm": 0.103, "abbe_number": null, "onset_of_direct_absorption_at_1_per_μm_eV": 1.87, "onset_above_band_gap_eV": 0.76, "onset_of_direct_absorption_at_10_per_μm_eV": 2.92, "direct_absorption_at_589_nm_per_μm": 2.9, "efficiency_of_an_ideal_solar_cell_0.5_μm_thick_by_direct_absorption_percent": 15.7}, "ground_state": {"method": "r²SCAN+rVV10", "program": "our DFT code", "energy_above_hull_meV_per_atom": 0, "magnetic_order_without_4f_moments": "none"}, "notes_on_the_results": {"notes": ["Every transition is moved up by 0.40 eV, which makes the least direct gap 1.44 eV, as in HSE06. The band gap in HSE06 is 1.11 eV, and without phonons nothing is absorbed between the two.", "The transition across r²SCAN+rVV10's least direct gap, at the zone-boundary point k = (0, 1, 0), is forbidden or nearly so: its Kane energy 2|p|²/m is under 0.01 eV. The first transition at that point whose mean Kane energy is 1 eV or more lies 1.49 eV higher.", "Direct absorption that is under 1 per μm, but can still matter in a thick piece, begins at the least direct gap of 1.44 eV.", "Some polarisation reaches 1 per μm at 1.58 eV, and at 2.34 eV all of them do, a spread of 0.76 eV. By axis, it is first reached at 1.58 eV along a, 1.86 eV along b and 2.34 eV along c. In between, the strongest absorption falls back to 1.8 per μm, at 1.89 eV.", "Up to 8 eV, the mean ε₂, smoothed, has a peak of 14 at 3.5 eV.", "Light of 589 nm lies above the direct gap, so the index there is the real part of a complex one, which we haven't tested and which can change fast with the wavelength. The mean index rises by 0.2640 from 656 to 486 nm, for an Abbe number of 8.5, which doesn't count, since the crystal absorbs at or near those wavelengths.", "Sunlight (AM1.5G) offers 43.9 mA/cm² above the band gap of 1.11 eV, of which a film 500 nm thick on a mirror, with no reflection at its front, absorbs 21.3 by direct transitions. With only the radiative loss of a perfect absorber with that gap, a film's efficiency would be 15.7%. With so indirect a gap a real film also absorbs with a phonon's help, as silicon does, and could be far more efficient.", "Spin–orbit coupling, which is left out, narrows the least direct gap by an estimated 0.17 eV, and may move the onsets by as much. The absorption at 589 nm could then be much stronger.", "The remaining notes are on the crystal's structure and ground state.", "The ground state's band edges weren't searched for again with spin–orbit coupling, so its gap with that may be too wide."], "on_the_method": {"known_error": "We have no test with 4f electrons held in the core, and in our tests on 54 other crystals with direct gaps over 1.2 eV, it missed the refractive index measured below the gap by 3% on average."}}, "run_times": {"this_property": ["Our DFT code, HSE06 single point with band energies (12 atoms, 48 k-points, bands at 1 k-point): 2.3 min on 16 vCPUs (AMD EPYC).", "Our DFT code, HSE06 single point (12 atoms, 48 k-points): 2.2 min on 16 vCPUs (Intel Xeon).", "Our DFT code, r²SCAN+rVV10 single point with independent-particle optics, 2 runs (12 atoms, 96 k-points): 68 s (1 k-point for the optics, 40 empty bands) and 13 min (85 empty bands) on 4 vCPUs (AMD EPYC).", "Together these used 2.1 vCPU-hours."]}}